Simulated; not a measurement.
{"formula": "C16H28N6O16U2", "space_group": "P-1", "property": "refractive index and optical absorption", "method": {"name": "r²SCAN+rVV10 by independent particles, moved to HSE06's gap, without excitons, local fields, phonons or spin–orbit coupling", "program": "dft", "known_error": "In our tests on three crystals of molecules or rare-gas atoms the refractive index was 6 to 9% too high, partly because their relaxed cells are denser than the measured ones."}, "notes": ["The onsets rest on HSE06's gap, which is too narrow in such crystals, and leave out excitons, which lower a real edge and so take back much of that error, or reverse it. In our two tests, that gap lay 0.3 and 0.4 eV above the measured edge of absorption.", "Coordinates of k are in the reciprocal axes of the conventional cell.", "The remaining notes are on the crystal's structure and ground state.", "In a crystal of molecules, the gap in r²SCAN+rVV10 was typically 35 to 45% narrower than by G₀W₀ in our tests.", "With spin–orbit coupling a gap in r²SCAN+rVV10 is usually too narrow, so it needn't be nearer the real one than the gap without."], "caution": "Some of these results are doubtful; see the notes after them.", "structure": {"cell": {"a": 8.69, "b": 8.647, "c": 9.474, "alpha": 68.29, "beta": 81.19, "gamma": 69.05}, "sites": [["N", "2i", -0.0046, 0.3159, 0.0188], ["N", "2i", 0.1244, 0.8529, 0.3063], ["N", "2i", 0.3949, 0.2384, 0.4039], ["H", "2i", 0.0434, 0.2121, 0.3719], ["H", "2i", 0.0823, 0.5873, 0.6089], ["H", "2i", 0.1206, 0.8928, 0.1911], ["H", "2i", 0.1891, 0.8807, 0.6034], ["H", "2i", 0.1795, 0.4583, 0.354], ["H", "2i", 0.2757, 0.9743, 0.3453], ["H", "2i", 0.3119, 0.6646, 0.6183], ["H", "2i", 0.3039, 0.6137, 0.1334], ["H", "2i", 0.3292, 0.47, 0.4539], ["H", "2i", 0.3768, 0.7554, 0.3533], ["H", "2i", 0.3865, 0.1482, 0.5085], ["H", "2i", 0.4002, 0.3475, 0.071], ["H", "2i", 0.4023, 0.6584, 0.8981], ["H", "2i", 0.4876, 0.553, 0.2271], ["U", "2i", 0.2747, 0.1207, 0.8643], ["C", "2i", 0.0116, 0.793, 0.398], ["C", "2i", 0.0586, 0.7297, 0.5607], ["C", "2i", 0.2135, 0.7784, 0.554], ["C", "2i", 0.262, 0.8443, 0.3834], ["C", "2i", 0.3116, 0.4276, 0.3641], ["C", "2i", 0.394, 0.5046, 0.2111], ["C", "2i", 0.4752, 0.3493, 0.1531], ["C", "2i", 0.4864, 0.191, 0.2926], ["O", "2i", 0.0105, 0.6748, 0.1176], ["O", "2i", 0.1228, 0.6116, 0.9152], ["O", "2i", 0.1159, 0.2131, 0.6428], ["O", "2i", 0.1347, 0.2246, 0.0813], ["O", "2i", 0.1974, 0.9401, 0.9612], ["O", "2i", 0.337, 0.3091, 0.7593], ["O", "2i", 0.4299, 0.9667, 0.6928], ["O", "2i", 0.4562, 0.0399, 0.0548]], "relaxed_in": "r²SCAN+rVV10", "starting_structure": "a measured one from the Crystallography Open Database"}, "values": {"refractive_index_at_long_wavelengths": 1.71, "electronic_permittivity": 2.92, "refractive_index_at_589_nm": 1.74, "refractive_index_at_589_nm_by_polarisation": {"at 10° from b": 1.69, "at 13° from c": 1.74, "nearly perpendicular to the bc plane": 1.8}, "birefringence_at_long_wavelengths": 0.083, "birefringence_at_589_nm": 0.106, "abbe_number": 26, "onset_of_direct_absorption_at_1_per_μm_eV": 3.53, "onset_above_band_gap_eV": 0.0, "onset_of_direct_absorption_at_10_per_μm_eV": 3.53, "direct_absorption_at_589_nm_per_μm": 0, "efficiency_of_an_ideal_solar_cell_0.5_μm_thick_by_direct_absorption_percent": 0.5}, "ground_state": {"method": "r²SCAN+rVV10", "program": "dft", "energy_above_hull_meV_per_atom": 290, "magnetic_order": "none"}, "notes_on_the_results": {"notes": ["Every transition is moved up by 1.51 eV, which makes the least direct gap 3.53 eV, as in HSE06. That is also its band gap.", "The transition across r²SCAN+rVV10's least direct gap, at the zone-boundary point k = (0, 0, 0.5), is weak: its Kane energy 2|p|²/m is 0.16 eV, as a mean over polarisations. No transition at that point up to 3.0 eV higher has a mean Kane energy of 1 eV. But absorption is strong just above that gap, so the transition across the least direct gap doesn't describe the edge.", "Some polarisation reaches 1 per μm at 3.53 eV, but from 3.74 to 4.36 eV none does, and only at 4.79 eV do they all. The first polarisation lies at 36° from a and the last at 41° from b, 77° apart. In between, the strongest absorption falls back to 0.00 per μm, at 4.07 eV.", "Up to 11 eV, the mean ε₂, smoothed by 0.1 eV, has 5 peaks, of which the lowest in energy and the most prominent are 0.72 at 5.1 eV, 1.3 at 5.7 eV, 3.6 at 7.2 eV and 1.7 at 8.9 eV.", "Local fields, which are strong in a molecule or a molecular ion, would lower the index most along its bonds, and can halve the birefringence, though they hardly changed a carbonate's. With an empty 5f shell, the real absorption can begin far under HSE06's gap. UO₃'s begins about 1 eV under it (Wei et al., Chem. Sci. 16, 6744, 2025), and uranyl salts absorb from 2.5 eV (Skrodzki et al., Sci. Rep. 8, 11629, 2018), though our HSE06 gives UO₂F₂ a gap of 5.0 eV. If p, d or f levels of uranium form a band edge, spin–orbit coupling mixes them, which can brighten a weak or forbidden transition, though not one that parity forbids, and can shrink the spread between polarisations. r²SCAN+rVV10 misplaces the f levels of uranium, so the transitions from or to them are unreliable.", "Spin–orbit coupling, which is left out, narrows the least direct gap by 0.21 eV, and may move the onsets by as much.", "A weaker band lies below the main absorption, and the onset at 1 per μm may be either's.", "A uranyl group also absorbs light from about 2.5 eV (Skrodzki et al., 2018, Sci. Rep. 8, 11629), by an excitation within the group, which a band gap leaves out."]}, "run_times": {"this_property": ["HSE06 single point with band energies (68 atoms, 18 k-points, bands at 6 k-points): 9.5 min on 32 vCPUs (Intel Xeon).", "r²SCAN+rVV10 single point with independent-particle optics (68 atoms, 36 k-points, 303 bands, k·p interpolation between the k-points): 1.9 min on 16 vCPUs (Intel Xeon).", "r²SCAN+rVV10 single point with independent-particle optics (68 atoms, 36 k-points, 1 k-point for the optics, 111 empty bands): 92 s on 16 vCPUs (Intel Xeon).", "Together these used 6.0 vCPU-hours."]}}